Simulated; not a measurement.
{"formula": "La2OTe2", "space_group": "Ibam", "property": "refractive index and optical absorption", "method": {"name": "r²SCAN+rVV10 by independent particles, moved to HSE06's gap, without excitons, local fields, phonons or spin–orbit coupling", "program": "dft", "known_error": "In our tests on 54 crystals with direct gaps over 1.2 eV, it missed the refractive index measured below the gap by 3% on average, while Abbe numbers were about a quarter too high, and absorption near the edge was often only half the measured."}, "notes": ["If p, d or f levels of Te form a band edge, spin–orbit coupling mixes them, which can brighten a weak or forbidden transition, though not one that parity forbids, and can shrink the spread between polarisations. r²SCAN+rVV10 misplaces the f levels of La, so the transitions from or to them are unreliable.", "Coordinates of k are in the reciprocal axes of the conventional cell.", "The remaining notes are on the crystal's structure and ground state.", "Without spin–orbit coupling, a narrow gap in r²SCAN+rVV10 of a compound of Sb, Te, Hg or Tl can be too wide as well as too narrow.", "With spin–orbit coupling a gap in r²SCAN+rVV10 is usually too narrow, so it needn't be nearer the real one than the gap without."], "caution": "Some of these results are doubtful; see the notes after them.", "values": {"refractive_index_at_long_wavelengths": 2.78, "electronic_permittivity": 7.71, "refractive_index_at_589_nm": 3.11, "refractive_index_at_589_nm_by_polarisation": {"along a": 3.0, "along b": 3.24, "along c": 3.09}, "birefringence_at_long_wavelengths": 0.061, "birefringence_at_589_nm": 0.233, "abbe_number": null, "onset_of_direct_absorption_at_1_per_μm_eV": 1.93, "onset_above_band_gap_eV": 1.11, "onset_of_direct_absorption_at_10_per_μm_eV": 3.02, "direct_absorption_at_589_nm_per_μm": 1.4, "efficiency_of_an_ideal_solar_cell_0.5_μm_thick_by_direct_absorption_percent": 11.2}, "structure": {"cell": {"a": 6.837, "b": 12.998, "c": 6.313}, "sites": [["La", "8j", 0.1872, 0.0998, 0], ["O", "4a", 0, 0, 0.25], ["Te", "8j", 0.1719, 0.3521, 0]], "relaxed_in": "r²SCAN+rVV10", "starting_structure": "a calculated one from the Alexandria database"}, "ground_state": {"method": "r²SCAN+rVV10", "program": "dft", "energy_above_hull_meV_per_atom": 45, "magnetic_order": "none"}, "notes_on_the_results": {"notes": ["Every transition is moved up by 0.33 eV, which makes the least direct gap 1.25 eV, as in HSE06. The band gap in HSE06 is 0.82 eV, and without phonons nothing is absorbed between the two.", "The transition across r²SCAN+rVV10's least direct gap, at the zone-boundary point k = (0, 1, 0), is weak: its Kane energy 2|p|²/m is 0.14 eV, as a mean over polarisations (0.41 along a, 0.00 along b and 0.00 along c). The first transition at that point whose mean Kane energy is 1 eV or more lies 0.97 eV higher.", "Direct absorption that is under 1 per μm, but can still matter in a thick piece, begins at the least direct gap of 1.25 eV.", "Some polarisation reaches 1 per μm at 1.37 eV, and each has done so by 2.02 eV. But they don't all reach it at once until 2.54 eV. By axis, it is first reached at 1.37 eV along a, 2.02 eV along b and 1.59 eV along c.", "Up to 8 eV, the mean ε₂, smoothed by 0.1 eV, has peaks of 13 at 4.0 eV and 10 at 5.5 eV.", "Light of 589 nm lies above the direct gap, so the index there is the real part of a complex one, which we haven't tested and which can change fast with the wavelength. The mean index rises by 0.2435 from 656 to 486 nm, for an Abbe number of 8.7, which doesn't count, since the crystal absorbs at or near those wavelengths.", "Sunlight (AM1.5G) offers 53.1 mA/cm² above the band gap of 0.82 eV, of which a film 500 nm thick on a mirror, with no reflection at its front, absorbs 23.4 by direct transitions. With only the radiative loss of a perfect absorber with that gap, a film's efficiency would be 11.2%. With so indirect a gap a real film also absorbs with a phonon's help, as silicon does, and could be far more efficient.", "Spin–orbit coupling, which is left out, narrows the least direct gap by 0.15 eV, and may move the onsets by as much.", "The onsets share the error of HSE06's gap. In our tests on 27 semiconductors to which it gave under 1 eV, HSE06 missed the measured gap by 0.2 eV on average."]}, "run_times": {"this_property": ["HSE06 single point with band energies (10 atoms, 75 k-points, bands at 1 k-point): 26 s on 16 vCPUs (AMD EPYC).", "r²SCAN+rVV10 single point with independent-particle optics (10 atoms, 135 k-points, 159 bands, k·p interpolation between the k-points): 91 s on 4 vCPUs (AMD EPYC).", "r²SCAN+rVV10 single point with independent-particle optics (10 atoms, 135 k-points, 1 k-point for the optics, 64 empty bands): 39 s on 4 vCPUs (AMD EPYC).", "Together these used 16 vCPU-minutes."]}}